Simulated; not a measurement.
{"formula": "AgCu3V4O12", "space_group": "Im-3", "property": "electric field gradients and quadrupole couplings", "method": {"name": "r²SCAN", "program": "dft", "known_error": "In our tests on 74 crystals, none a known magnet or with a U, 83 quadrupole couplings lay typically 10% from the measured ones, but small ones can be far off, and in four salts with nearly degenerate d orbitals Fe's Mössbauer splittings were mostly 1.6 to 3 times too large."}, "notes": ["The gradients are for atoms at rest. Vzz is the tensor's principal value of largest size. A coupling is the size of eQVzz/h, for the isotope's tabulated quadrupole moment Q (Stone, IAEA, INDC(NDS)-0833, 2021).", "The gradients are those of the magnetic state, whose order, uneven filling of the orbitals or slight distortion can give a site a gradient or an asymmetry that the structure's symmetry forbids. Where it makes a site's atoms differ, the largest is given. An NQR line leaves out the hyperfine field of that order, which would split it.", "The remaining notes are on the crystal's structure and ground state.", "The measured crystal that matches it was made under high pressure, and may be only metastable at normal pressure.", "r²SCAN binds monovalent Cu in oxides too weakly against divalent Cu and the metal, by about 0.1 eV for each Cu atom in our test against measurement. So it makes Cu₂O unstable against CuO and Cu, though the real one is stable.", "Without a U, r²SCAN can turn an insulating oxide or halide with moments into a metal.", "r²SCAN can give a metal moments that are too large, or that the real one lacks, and can choose the wrong order."], "caution": "Some of these results are doubtful; see the notes after them.", "values": {"sites": {"Ag": {"Vzz_1e21_V_per_m2": 0.0}, "Cu": {"Vzz_1e21_V_per_m2": -6.35, "asymmetry": 0.14, "Vzz_axis": "along ⟨100⟩", "isotope": "63Cu", "quadrupole_coupling_size_MHz": 33.8, "highest_NQR_line_MHz": 16.9}, "V": {"Vzz_1e21_V_per_m2": 2.01, "asymmetry": 0.0, "isotope": "51V", "quadrupole_coupling_size_MHz": 2.52, "highest_NQR_line_MHz": 0.541}, "O": {"Vzz_1e21_V_per_m2": -2.84, "asymmetry": 0.29, "isotope": "17O", "quadrupole_coupling_size_MHz": 1.76, "highest_NQR_line_MHz": 0.518}}}, "structure": {"cell": {"a": 7.252}, "sites": [["Ag", "2a", 0, 0, 0], ["Cu", "6b", 0, 0.5, 0.5], ["V", "8c", 0.25, 0.25, 0.25], ["O", "24g", 0, 0.1875, 0.3053]], "relaxed_in": "r²SCAN", "starting_structure": "a measured one from the Crystallography Open Database"}, "ground_state": {"method": "r²SCAN", "program": "dft", "energy_above_hull_meV_per_atom": 63, "magnetic_order": "ferrimagnetic"}, "notes_on_the_results": {"notes": ["Among the atoms of Cu, Vzz lies along 3 different directions.", "By Löwdin's projections, Cu's d orbitals hold 9.38 electrons, and dxy + dx²−y² − (dxz + dyz)/2 − dz² is −0.49, with z along the axis of Vzz. These counts move charge from anions to cations, so they compare only between sites with like neighbours, and to about 0.03 electron. A positive imbalance makes Vzz more positive, but uneven p orbitals, which aren't counted, often outweigh it.", "At V and O, a coarser mesh of k-points may change the gradient by up to a quarter, or by 0.04 × 10²¹ V/m² where it is small."]}, "run_times": {"this_property": ["r²SCAN single point with electric field gradients, 2 runs (20 atoms, spin-polarised): 24 s (8×8×8 k-mesh) and 30 s (10×10×10 k-mesh) on 16 vCPUs (AMD EPYC).", "r²SCAN single point (20 atoms, 8×8×8 k-mesh, spin-polarised): 21 s on 16 vCPUs (AMD EPYC).", "Together these used 20 vCPU-minutes."]}}